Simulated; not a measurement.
{"formula": "Pa2H4Te3", "space_group": "C2/m", "property": "relaxed structure and formation energy", "method": {"name": "r²SCAN", "program": "dft", "known_error": "On compounds of Pa to Cm in our tests, with or without rVV10, it missed over 50 measured formation enthalpies by 0.07 to 0.08 eV per atom and 147 volumes by 2.2% on average. Its competing phases and elements may have used any of our builds. Put on one zero, their energies agreed within 0.13 meV per atom in nine of ten, but about one magnetic run in fifty ended in another state."}, "notes": ["A learned potential took the relaxation's first steps, and DFT finished it. No distortion of lower symmetry was looked for, except any that an order of spins or orbitals brings, so the crystal may be unstable against one.", "The values with spin–orbit coupling rest on a further run, with no atom moved. All the others leave it out. With Pa to Cm we haven't tested the coupling's effect on the formation energy against measurement, and it can differ much between functionals and between programs.", "The hull is built from a list of measured and predicted phases of these elements, in the same method. Most of those were relaxed by a learned potential and then loosely by DFT, which in a few left the potential's cell as it was.", "In our tests the cohesive energies of Th to Cm missed by up to 1 eV per atom.", "The formation energy leaves out zero-point energy, which matters with so much hydrogen.", "A label such as H1 counts that element's sites, in the structure's order.", "Our list of phases has no other structure of this formula, so none was compared.", "Few compounds of Pa have been made, so a missing competing phase is likelier than usual.", "Protactinium has no stable isotope, so this crystal is radioactive.", "With spin–orbit coupling a gap in r²SCAN is usually too narrow, so it needn't be nearer the real one than the gap without."], "caution": "Some of these results are doubtful; see the notes after them.", "structure": {"cell": {"a": 9.971, "b": 3.854, "c": 8.027, "beta": 98.65}, "sites": [["Pa", "4i", 0.3109, 0, 0.2111], ["H", "4i", 0.1182, 0, 0.6986], ["H", "4i", 0.2657, 0, 0.9289], ["Te", "2a", 0, 0, 0], ["Te", "4i", 0.3789, 0, 0.6216]], "relaxed_in": "r²SCAN", "before_relaxation": {"source": "a calculated one from the Alexandria database", "space_group": "C2/m", "cell": {"a": 9.926, "b": 3.847, "c": 7.991, "beta": 98.54}, "sites": [["Pa", "4i", 0.3114, 0, 0.2106], ["H", "4i", 0.1148, 0, 0.6946], ["H", "4i", 0.2667, 0, 0.9272], ["Te", "2a", 0, 0, 0], ["Te", "4i", 0.3791, 0, 0.6213]]}}, "values": {"formation_energy_eV_per_atom": -0.672, "energy_above_hull_meV_per_atom": 78, "cohesive_energy_eV_per_atom": 3.88, "band_gap_eV": 0.67, "gap_is_direct": false, "least_direct_gap_eV": 0.76, "density_g_per_cm3": 9.25, "volume_Å3_per_atom": 16.94, "magnetic_order": "none", "formation_energy_with_spin_orbit_eV_per_atom": -0.686, "band_gap_with_spin_orbit_eV": 0.47, "least_direct_gap_with_spin_orbit_eV": 0.57, "dimensions_of_bonding": 3, "is_polar": false, "nearest_neighbours_Å": {"Pa–H": 2.14, "H–H": 2.18, "H–Te": 2.76}, "neighbours": {"Pa": "5 H (2 at 2.14, 1 at 2.24 and 2 at 2.30 Å) and 7 Te at 3.14 to 3.33 Å [PaH₅Te₇ icosahedron]", "H1": "2 Pa at 2.14 Å (128° apart)", "H2": "1 H at 2.18 Å and 3 Pa (1 at 2.24 and 2 at 2.30 Å)", "Te1": "4 H (2 at 2.79 and 2 at 2.85 Å) and 6 Pa (2 at 3.30 and 4 at 3.33 Å)", "Te2": "1 H at 2.76 Å and 4 Pa (2 at 3.14, 1 at 3.18 and 1 at 3.26 Å)"}, "shortest_distances_of_other_pairs_Å": {"Pa–Pa": 3.85}, "lowest_mixture_of_other_formulas": [{"formula": "PaH2Te", "space_group": "Pmmn", "share_of_atoms": 0.444, "formation_energy_eV_per_atom": -0.755, "structure_is_by_analogy": true}, {"formula": "PaHTe2", "space_group": "R3m", "share_of_atoms": 0.444, "formation_energy_eV_per_atom": -0.933, "structure_is_from": "OQMD"}, {"formula": "H2", "share_of_atoms": 0.111}], "energy_above_that_mixture_meV_per_atom": 78}, "notes_on_the_results": {"notes": ["With a gap as narrow as this crystal's, r²SCAN can put the wrong valley lowest, as it does in Ge.", "Through its 5 H and 7 Te, Pa shares faces with 4 Pa, edges with 8 Pa, and corners with 3 Pa.", "The formation energy is relative to tetragonal Pa, H₂ molecules and trigonal Te.", "No moments survive from a start with parallel spins.", "The band gap is indirect, from a point near k = (0.58, 0, −0.4) to a point near k = (0.41, 0.44, −0.31). The least direct gap lies at a point near k = (0.53, 0.03, −0.38). Here k is in the reciprocal axes of the conventional cell.", "Spin–orbit coupling changes the gap by at most a third, and on average narrows the direct gaps by under a third of the least one, so the bands are taken not to be inverted by it.", "Without spin–orbit coupling, a narrow gap in r²SCAN of a compound of Sb, Te, Hg or Tl can be too wide as well as too narrow."]}, "run_times": {"relaxation_and_ground_state": ["The learned potential PET-MAD, first guess at the structure, which DFT may not use (9 atoms): 12 s on 4 vCPUs (AMD EPYC).", "r²SCAN single point, 4 runs (9 atoms): from 11 s (96 k-points) to 21 s (384 k-points) on 4 vCPUs (Intel Xeon), summing to 68 s.", "r²SCAN relaxation (9 atoms, 128 k-points, 6 steps): 14 s on 16 vCPUs (Intel Xeon).", "r²SCAN single point with band energies (9 atoms, 160 k-points, bands at 237 k-points): 12 s on 16 vCPUs (Intel Xeon).", "r²SCAN single point with band energies, 2 runs (9 atoms, 160 k-points): 16 s (bands at 15 k-points) and 22 s (bands at 60 k-points) on 4 vCPUs (Intel Xeon).", "r²SCAN+SOC single point with band energies, 2 runs (9 atoms, 96 k-points): 15 s (with a search for the band edges over many further k-points) and 17 s (bands at 13 k-points) on 16 vCPUs (Intel Xeon).", "Together these used 23 vCPU-minutes."]}}